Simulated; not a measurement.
{"formula": "Pr2Cu2O5", "space_group": "Pbam", "property": "magnetic ground state among collinear orders", "method": {"name": "r²SCAN+U (U = 3 eV on Cu)", "program": "our DFT code", "known_error": "It can choose the wrong order, or give one to a crystal that really has none, and on three antiferromagnets of divalent Cu in our tests, r²SCAN with a U made the strongest coupling 1.3 to 1.9 times the measured one. Its competing phases and elements may have used one too. Put on one zero, their energies agreed within 0.13 meV per atom in nine of ten, but about one magnetic run in fifty ended in another state."}, "notes": ["The moments are spins alone, and a site's is that within a sphere whose radius is about 0.4 of its atom's shortest bond.", "A label such as O3 counts that element's sites, in the structure's order.", "Pr is calculated as trivalent, with its 4f electrons held in the core, so their moment and levels are left out. Its PAW file is pslibrary's, regenerated with an added f projector that was set by agreement with VASP.", "Pr's filled 4f level can really lie above the anions' bands, and narrow the gap greatly.", "In our tests on ten oxides and oxychlorides of divalent Cu, the gap in r²SCAN with a U missed measured ones by 0.4 eV on average, and was from 1.0 too narrow to 0.4 too wide."], "caution": "Some of these results are doubtful; see the notes after them.", "structure": {"cell": {"a": 5.705, "b": 10.17, "c": 3.8}, "sites": [["Pr", "4g", 0.1527, 0.1487, 0], ["Cu", "4h", 0.1932, 0.4038, 0.5], ["O", "2b", 0, 0, 0.5], ["O", "4g", 0.2237, 0.4, 0], ["O", "4h", 0.0831, 0.706, 0.5]], "relaxed_in": "r²SCAN+U (U = 3 eV on Cu)", "starting_structure": "a calculated one from the Materials Project"}, "values": {"magnetic_order_without_4f_moments": "antiferromagnetic", "kind_of_order_is_decided_in_this_method": true, "net_moment_without_4f_moments_μB_per_formula_unit": 0.0, "site_moments_without_4f_moments_μB": {"Cu": [0.6, -0.6], "O3": [0.09, -0.09]}, "list_of_orders": [{"order": "the ground state's order (spins opposed in all of the Cu–Cu pairs at 2.85 Å, all at 3.77 Å, all at 4.15 Å and none at 4.30 Å)", "energy_meV_per_magnetic_atom": -122}, {"order": "spins opposed in none of the Cu–Cu pairs at 2.85 Å, all at 3.77 Å, all at 4.15 Å and half at 4.30 Å", "energy_meV_per_magnetic_atom": -117}, {"order": "spins opposed in all of the Cu–Cu pairs at 2.85 Å, all at 3.77 Å, all at 4.15 Å and all at 4.30 Å", "energy_meV_per_magnetic_atom": -113}, {"order": "spins opposed in none of the Cu–Cu pairs at 2.85 Å, all at 3.77 Å, none at 4.15 Å and none at 4.30 Å", "energy_meV_per_magnetic_atom": -89}, {"order": "parallel spins", "energy_meV_per_magnetic_atom": 0}]}, "ground_state": {"method": "r²SCAN+U", "program": "our DFT code", "energy_above_hull_meV_per_atom": 17}, "notes_on_the_results": {"notes": ["By their coarse meshes of k-points, the list's energies can be several meV off.", "Spins are opposed in all of the Cu–Cu pairs at 2.95 Å and in all at 3.80 Å. The pairs that O bridges at over 140° are Cu–O–Cu at 3.80 Å (169°) and 4.01 Å (180°), all opposed; and Cu–O–Cu at 4.23 Å (158°), all parallel.", "This is the lowest state found from 14 collinear starts. The list's distances and energies, per Cu, are from rougher runs with fewer k-points, on the structure relaxed from parallel spins. With the two compared states relaxed and with the full k-points, this state lies 137 meV per Cu below parallel spins. The list leaves out further states, from −86 up.", "The electrons with a U may settle in several states, and this is the lowest that a search found in this cell."]}}